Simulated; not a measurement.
{"material": "TaNi₂Ga on AlGaAs₂(110)", "family": "metallic compounds on III–V and II–VI semiconductors", "design": {"semiconductor": "AlGaAs2", "face": "(110)", "contact": "TaNi2Ga"}, "name": "TaNi₂Ga on AlGaAs₂(110)", "semiconductor": "AlGaAs2", "semiconductor_face": "(110)", "contact": "TaNi2Ga", "contact_structure": "relaxed from COD 1522471", "contact_space_group": "Fm-3m", "spin": "none, so any magnetic order is left out", "terminating_element": null, "segregated_element": null, "method": "Periodic cells of alternating semiconductor and contact, each with two interfaces and its own orientation of the contact, which takes the strain. The learned potential PET-MAD chose each cell's endings and arrangement. Our DFT code then relaxed all but the semiconductor's middle in r²SCAN (PAW, 480 eV). A barrier joins r²SCAN's Fermi level to the bulk's HSE06 band edges through the electrostatic potential in that middle, with spin–orbit coupling in the valence edge. It and the interface energy are means of the cell's two interfaces. The interface energy is against the bulk semiconductor and the strained contact, whose strain energy is the learned potential's, at the chemical potentials given, which are in the middle of any range that is left free, and against the pure element for any added atoms. That with no reservoir has each cell at the potentials that favour it least, of those that the two crystals allow with the difference between the two mixed elements held as given. A relaxation has settled once its forces are under 0.12 eV/Å and the next step promises under 0.03 eV, or once they are under 0.35 eV/Å and two steps have gained under 0.03 eV.", "check_against_measurements": {"summary": "This method failed its comparison with measurements on such contacts. Against 47 published barriers of cleanly laid contacts on III–V crystals, nearly all pure metals and two on an antimony-covered face, it was 0.30 eV off (root mean square), and 0.19 eV too low on average. The difference between two contacts on one crystal was 0.22 eV off, which is worse than the 0.17 eV of predicting none, though the difference between two semiconductors under one metal did beat that. These compounds, the ordered alloys and interface energies are unchecked. So these values are this method's, and aren't known to be a real contact's.", "properties": {}}, "notes": ["arsenic's chemical potential is against its layers as r²SCAN relaxed them, which lie much further apart than in grey arsenic", "every interface is clean and at 0 K; the search lets the outer 3 to 4 Å of each crystal mix, which for a reactive metal can take up most or all of the contact, as that may be only 11 Å thick", "the search is short and can miss the lowest arrangement, and the barriers have no image lowering or band bending", "the k-mesh is shifted to leave out the zone's centre, so states at a band's very edge aren't sampled; a negative barrier means that the Fermi level lies in the band, and its size is rough", "VASP supplied the band edges' small steps from the k-mesh to the true extrema, and the spin–orbit shift", "the two mixed elements' chemical potentials differ as the energies of formation of AlAs and GaAs do, or as nearly as the contact allows", "AlGaAs₂ is an ordered crystal, which stands for the alloy with equal parts", "a parent compound's calculated gap is 0.2 to 0.4 eV too narrow, so this crystal's is probably narrower than the real alloy's"], "electron_barrier_eV": 0.87, "hole_barrier_eV": 0.87, "hse06_band_gap_eV": 1.74, "interface_energy_J_per_m2": 0.87, "interface_energy_with_no_reservoir_J_per_m2": 1.2, "values_are": "means over the cells", "cells_without_a_result": 0, "barrier_standard_error_eV": 0.08, "barrier_standard_error_is": "from the 0.14 eV by which such a contact's cells usually scatter", "chemical_potentials_against_the_elements_eV": {"Al": -0.79, "Ga": -0.45, "As": -0.45, "Ta": -0.51, "Ni": -0.26}, "cells": [{"contact_face": "(100)", "contact_strains_percent": [1.7, -4.3], "area_angstrom2": 68.3, "formula": "Al22As40Ga34Ni40Ta16", "electron_barrier_eV": 0.81, "hole_barrier_eV": 0.93, "interface_energy_J_per_m2": 1.09, "rough_electron_barriers_at_the_semiconductors_upper_and_lower_faces_from_the_field_in_its_middle_eV": [0.95, 0.68], "k_mesh": [6, 2, 1], "largest_force_eV_per_angstrom": 0.119, "relaxation_settled": true, "thickest_mixed_layer_angstrom": 0.0, "contact_atoms": 72, "contact_atoms_over_3.6_angstrom_from_the_semiconductors": 42, "structure_from_the_learned_potential": {"lattice_angstrom": [[0.0, 5.667, 0.0], [-12.044, 0.0, 0.0], [-5.972, 2.828, 39.639]], "species": ["Ni", "Ni", "Ni", "Ni", "Ni", "Ni", "Ni", "Ni", "Ga", "Ga", "Ta", "Ta", "Ta", "Ta", "Ga", "Ga", "Ni", "Ni", "Ni", "Ni", "Ni", "Ni", "Ni", "Ni", "As", "As", "Al", "Al", "Al", "As", "As", "Ga", "As", "As", "As", "Ga", "Ga", "Al", "Al", "Al", "As", "As", "As", "Ga", "As", "Ga", "As", "Ga", "As", "Al", "Al", "Al", "As", "As", "As", "Ga", "As", "Ga", "As", "Ga", "As", "Al", "Al", "Al", "As", "As", "As", "Ga", "As", "Ga", "As", "Ga", "As", "Al", "Al", "Al", "As", "As", "As", "Ga", "As", "Ga", "As", "Ga", "As", "As", "As", "As", "Al", "Al", "Al", "Ga", "Ga", "As", "As", "Ga", "As", "As", "Al", "Al", "Al", "Al", "As", "As", "Ni", "Ni", "Ni", "Ni", "Ni", "Ni", "Ni", "Ni", "Ga", "Ga", "Ta", "Ta", "Ta", "Ta", "Ga", "Ga", "Ni", "Ni", "Ni", "Ni", "Ni", "Ni", "Ni", "Ni", "Ga", "Ga", "Ga", "Ga", "Ta", "Ta", "Ta", "Ta", "Ni", "Ni", "Ni", "Ni", "Ni", "Ni", "Ni", "Ni", "Ga", "Ga", "Ga", "Ga", "Ta", "Ta", "Ta", "Ta"], "cartesian_positions_angstrom": [[-8.7, 3.214, -16.885], [-11.378, 3.196, -16.827], [-8.703, 0.478, -16.869], [-2.688, 3.17, -16.675], [-11.375, 0.501, -16.792], [-5.346, 3.171, -16.681], [-2.68, 0.532, -16.652], [-5.357, 0.527, -16.657], [-7.121, 4.677, -15.414], [-0.91, 4.677, -15.405], [-7.064, 1.85, -15.313], [-0.983, 1.853, -15.309], [-10.021, 4.668, -15.262], [-4.016, 4.689, -15.185], [-10.017, 1.851, -15.174], [-4.019, 1.85, -14.867], [-5.735, 3.404, -13.772], [-5.765, 5.954, -13.772], [-2.272, 5.956, -13.766], [-2.302, 3.408, -13.761], [-11.618, 0.437, -13.675], [-8.45, 0.436, -13.657], [-8.419, 3.256, -13.616], [-11.651, 3.26, -13.628], [-4.017, 4.678, -12.472], [-10.034, 4.63, -12.409], [-10.037, 1.884, -12.348], [-1.137, 1.877, -12.345], [-6.881, 1.876, -12.34], [-0.886, 4.691, -12.227], [-7.137, 4.688, -12.219], [-4.01, 5.765, -10.153], [-6.035, 1.517, -10.048], [-1.981, 1.516, -10.05], [-10.032, 1.3, -9.968], [-7.933, 5.646, -9.879], [-0.086, 5.642, -9.883], [-10.037, 2.795, -8.033], [-5.982, 2.864, -8.005], [-2.045, 2.863, -8.005], [-4.013, 4.312, -8.116], [-8.023, 4.172, -7.983], [-0.006, 4.172, -7.983], [-8.029, 0.0, -6.022], [-10.037, 1.422, -6.022], [-4.015, 0.0, -6.022], [-6.022, 1.422, -6.022], [0.0, 0.0, -6.022], [-2.007, 1.422, -6.022], [-10.037, 2.833, -4.015], [-6.022, 2.833, -4.015], [-2.007, 2.833, -4.015], [-8.029, 4.245, -4.015], [-4.015, 4.245, -4.015], [0.0, 4.245, -4.015], [-8.029, 0.0, -2.007], [-10.037, 1.422, -2.007], [-4.015, 0.0, -2.007], [-6.022, 1.422, -2.007], [0.0, 0.0, -2.007], [-2.007, 1.422, -2.007], [-10.037, 2.833, 0.0], [-6.022, 2.833, 0.0], [-2.007, 2.833, 0.0], [-8.029, 4.245, 0.0], [-4.015, 4.245, 0.0], [0.0, 4.245, 0.0], [-8.029, 0.0, 2.007], [-10.037, 1.422, 2.007], [-4.015, 0.0, 2.007], [-6.022, 1.422, 2.007], [0.0, 0.0, 2.007], [-2.007, 1.422, 2.007], [-10.037, 2.833, 4.015], [-6.022, 2.833, 4.015], [-2.007, 2.833, 4.015], [-8.029, 4.245, 4.015], [-4.015, 4.245, 4.015], [0.0, 4.245, 4.015], [-8.029, 0.0, 6.022], [-10.037, 1.422, 6.022], [-4.015, 0.0, 6.022], [-6.022, 1.422, 6.022], [0.0, 0.0, 6.022], [-2.007, 1.422, 6.022], [-0.006, 4.203, 7.979], [-8.04, 4.16, 7.979], [-4.008, 4.312, 8.109], [-5.982, 2.874, 8.006], [-2.026, 2.869, 8.009], [-10.071, 2.791, 8.042], [-7.98, 5.669, 9.849], [-0.131, 5.5, 10.023], [-10.1, 1.271, 9.962], [-6.035, 1.49, 10.026], [-3.966, 5.783, 10.132], [-1.957, 1.526, 10.042], [-7.121, 4.697, 12.177], [-0.878, 4.67, 12.304], [-6.882, 1.882, 12.297], [-10.037, 1.882, 12.328], [-1.135, 1.846, 12.363], [-3.854, 4.679, 12.45], [-10.098, 4.613, 12.417], [-8.399, 3.27, 13.578], [-8.432, 0.43, 13.626], [-5.682, 3.431, 13.674], [-5.719, 0.295, 13.713], [-11.607, 3.184, 13.718], [-11.558, 0.485, 13.768], [-2.295, 3.352, 13.829], [-2.294, 0.34, 13.868], [-4.044, 1.858, 14.886], [-9.948, 1.849, 15.196], [-4.038, 4.688, 15.183], [-7.006, 1.858, 15.262], [-9.967, 4.661, 15.23], [-0.942, 1.843, 15.334], [-0.875, 4.67, 15.362], [-7.066, 4.676, 15.38], [-2.66, 0.51, 16.628], [-2.666, 3.187, 16.632], [-11.324, 0.45, 16.785], [-11.33, 3.232, 16.818], [-5.335, 0.539, 16.69], [-8.652, 0.465, 16.839], [-5.33, 3.166, 16.728], [-8.65, 3.22, 16.869], [-9.998, 4.68, 18.378], [-6.98, 1.838, 18.171], [-3.972, 4.683, 18.28], [-0.983, 1.838, 18.185], [-1.058, 4.674, 18.162], [-10.015, 1.834, 18.494], [-6.906, 4.684, 18.176], [-3.944, 1.842, 18.4], [-8.303, 0.394, 19.778], [-5.672, 3.19, 19.822], [-2.283, 0.465, 19.883], [-11.689, 3.316, 19.762], [-11.691, 0.359, 19.774], [-8.306, 3.295, 19.757], [-5.669, 0.498, 19.846], [-2.283, 3.212, 19.881], [-9.979, 1.845, 21.351], [-6.999, 4.673, 21.43], [-3.995, 1.847, 21.262], [-0.928, 4.669, 21.448], [-0.862, 1.84, 21.451], [-9.986, 4.67, 21.24], [-7.052, 1.85, 21.468], [-3.998, 4.67, 21.126]]}, "structure_relaxed_in_r2scan": {"lattice_angstrom": [[0.0, 5.667, 0.0], [-12.044, 0.0, 0.0], [-5.943, 2.84, 39.615]], "species": ["Ni", "Ni", "Ni", "Ni", "Ni", "Ni", "Ni", "Ni", "Ga", "Ga", "Ta", "Ta", "Ta", "Ta", "Ga", "Ga", "Ni", "Ni", "Ni", "Ni", "Ni", "Ni", "Ni", "Ni", "As", "As", "Al", "Al", "Al", "As", "As", "Ga", "As", "As", "As", "Ga", "Ga", "Al", "Al", "Al", "As", "As", "As", "Ga", "As", "Ga", "As", "Ga", "As", "Al", "Al", "Al", "As", "As", "As", "Ga", "As", "Ga", "As", "Ga", "As", "Al", "Al", "Al", "As", "As", "As", "Ga", "As", "Ga", "As", "Ga", "As", "Al", "Al", "Al", "As", "As", "As", "Ga", "As", "Ga", "As", "Ga", "As", "As", "As", "As", "Al", "Al", "Al", "Ga", "Ga", "As", "As", "Ga", "As", "As", "Al", "Al", "Al", "Al", "As", "As", "Ni", "Ni", "Ni", "Ni", "Ni", "Ni", "Ni", "Ni", "Ga", "Ga", "Ta", "Ta", "Ta", "Ta", "Ga", "Ga", "Ni", "Ni", "Ni", "Ni", "Ni", "Ni", "Ni", "Ni", "Ga", "Ga", "Ga", "Ga", "Ta", "Ta", "Ta", "Ta", "Ni", "Ni", "Ni", "Ni", "Ni", "Ni", "Ni", "Ni", "Ga", "Ga", "Ga", "Ga", "Ta", "Ta", "Ta", "Ta"], "cartesian_positions_angstrom": [[-8.6, 3.255, -16.832], [-11.486, 3.251, -16.728], [-8.598, 0.448, -16.818], [-2.604, 3.251, -16.754], [-11.488, 0.454, -16.709], [-5.438, 3.258, -16.685], [-2.588, 0.468, -16.755], [-5.455, 0.461, -16.688], [-7.089, 4.684, -15.377], [-0.982, 4.685, -15.364], [-7.046, 1.859, -15.256], [-1.03, 1.858, -15.243], [-10.014, 4.681, -15.246], [-4.001, 4.712, -15.204], [-10.016, 1.853, -15.216], [-4.015, 1.857, -15.014], [-5.663, 3.385, -13.774], [-5.706, 5.996, -13.735], [-2.344, 6.006, -13.703], [-2.38, 3.39, -13.724], [-11.595, 0.437, -13.699], [-8.471, 0.439, -13.661], [-8.456, 3.273, -13.619], [-11.605, 3.272, -13.659], [-4.038, 4.684, -12.473], [-10.037, 4.632, -12.394], [-10.038, 1.88, -12.353], [-1.102, 1.91, -12.335], [-6.9, 1.912, -12.339], [-0.904, 4.698, -12.218], [-7.125, 4.699, -12.198], [-4.018, 5.772, -10.184], [-6.06, 1.512, -10.045], [-1.965, 1.502, -10.048], [-10.04, 1.317, -9.955], [-7.956, 5.636, -9.887], [-0.07, 5.624, -9.893], [-10.037, 2.806, -8.033], [-5.985, 2.866, -8.017], [-2.044, 2.862, -8.02], [-4.014, 4.328, -8.116], [-8.023, 4.18, -7.97], [-0.007, 4.177, -7.97], [-8.029, 0.0, -6.022], [-10.037, 1.422, -6.022], [-4.015, 0.0, -6.022], [-6.022, 1.422, -6.022], [0.0, 0.0, -6.022], [-2.007, 1.422, -6.022], [-10.037, 2.833, -4.015], [-6.022, 2.833, -4.015], [-2.007, 2.833, -4.015], [-8.029, 4.245, -4.015], [-4.015, 4.245, -4.015], [0.0, 4.245, -4.015], [-8.029, 0.0, -2.007], [-10.037, 1.422, -2.007], [-4.015, 0.0, -2.007], [-6.022, 1.422, -2.007], [0.0, 0.0, -2.007], [-2.007, 1.422, -2.007], [-10.037, 2.833, 0.0], [-6.022, 2.833, 0.0], [-2.007, 2.833, 0.0], [-8.029, 4.245, 0.0], [-4.015, 4.245, 0.0], [0.0, 4.245, 0.0], [-8.029, 0.0, 2.007], [-10.037, 1.422, 2.007], [-4.015, 0.0, 2.007], [-6.022, 1.422, 2.007], [0.0, 0.0, 2.007], [-2.007, 1.422, 2.007], [-10.037, 2.833, 4.015], [-6.022, 2.833, 4.015], [-2.007, 2.833, 4.015], [-8.029, 4.245, 4.015], [-4.015, 4.245, 4.015], [0.0, 4.245, 4.015], [-8.029, 0.0, 6.022], [-10.037, 1.422, 6.022], [-4.015, 0.0, 6.022], [-6.022, 1.422, 6.022], [0.0, 0.0, 6.022], [-2.007, 1.422, 6.022], [-0.003, 4.203, 7.972], [-8.041, 4.153, 7.954], [-4.006, 4.329, 8.103], [-5.979, 2.877, 8.008], [-2.026, 2.872, 8.018], [-10.07, 2.783, 8.056], [-7.976, 5.638, 9.839], [-0.126, 5.488, 10.038], [-10.082, 1.264, 9.978], [-6.052, 1.479, 10.004], [-3.958, 5.796, 10.155], [-1.931, 1.528, 10.044], [-7.109, 4.706, 12.139], [-0.881, 4.692, 12.362], [-6.896, 1.91, 12.272], [-9.971, 1.895, 12.358], [-1.136, 1.872, 12.384], [-3.826, 4.678, 12.428], [-10.081, 4.631, 12.437], [-8.361, 3.313, 13.613], [-8.392, 0.427, 13.656], [-5.634, 3.457, 13.581], [-5.647, 0.343, 13.632], [-11.543, 3.18, 13.732], [-11.501, 0.518, 13.782], [-2.353, 3.376, 13.815], [-2.372, 0.371, 13.862], [-4.044, 1.873, 15.047], [-9.924, 1.863, 15.23], [-4.076, 4.706, 15.198], [-6.921, 1.872, 15.202], [-9.956, 4.686, 15.234], [-0.962, 1.864, 15.264], [-0.892, 4.694, 15.316], [-6.979, 4.694, 15.346], [-2.564, 0.431, 16.644], [-2.569, 3.301, 16.65], [-11.416, 0.449, 16.752], [-11.425, 3.272, 16.761], [-5.431, 0.482, 16.807], [-8.491, 0.458, 16.721], [-5.419, 3.239, 16.812], [-8.487, 3.265, 16.739], [-9.952, 4.696, 18.275], [-6.977, 1.858, 18.274], [-3.946, 4.698, 18.3], [-0.981, 1.857, 18.226], [-0.989, 4.692, 18.234], [-9.955, 1.861, 18.301], [-6.978, 4.694, 18.3], [-3.92, 1.861, 18.317], [-8.437, 0.447, 19.83], [-5.496, 3.266, 19.781], [-2.382, 0.439, 19.861], [-11.534, 3.286, 19.728], [-11.532, 0.432, 19.726], [-8.436, 3.276, 19.824], [-5.498, 0.455, 19.787], [-2.382, 3.278, 19.858], [-9.982, 1.866, 21.304], [-6.959, 4.694, 21.358], [-3.968, 1.862, 21.309], [-0.894, 4.693, 21.353], [-0.891, 1.858, 21.327], [-9.999, 4.696, 21.291], [-6.953, 1.86, 21.336], [-3.971, 4.693, 21.28]]}}, {"contact_face": "(110)", "contact_strains_percent": [-4.1, -4.3], "area_angstrom2": 45.5, "formula": "Al12As26Ga26Ni30Ta14", "electron_barrier_eV": 0.95, "hole_barrier_eV": 0.79, "interface_energy_J_per_m2": 0.67, "rough_electron_barriers_at_the_semiconductors_upper_and_lower_faces_from_the_field_in_its_middle_eV": [0.89, 1.02], "k_mesh": [4, 4, 1], "largest_force_eV_per_angstrom": 0.08, "relaxation_settled": true, "thickest_mixed_layer_angstrom": 0.2, "contact_atoms": 58, "contact_atoms_over_3.6_angstrom_from_the_semiconductors": 41, "structure_from_the_learned_potential": {"lattice_angstrom": [[4.015, 5.667, 0.0], [-4.015, 5.667, 0.0], [0.087, 0.208, 41.274]], "species": ["Ga", "Ga", "Ni", "Ta", "Ni", "Ni", "Ta", "Ni", "Ga", "Ni", "Ni", "Ga", "Ta", "Ni", "Ta", "Ni", "As", "Al", "Ni", "As", "As", "As", "Ga", "Ga", "Al", "Al", "As", "As", "Ga", "As", "Ga", "As", "Al", "Al", "As", "As", "Ga", "As", "Ga", "As", "Al", "Al", "As", "As", "Ga", "As", "Ga", "As", "Al", "Al", "As", "As", "Ga", "As", "Ga", "As", "As", "As", "Al", "Al", "Ga", "Ga", "As", "As", "Ni", "Al", "As", "As", "Ta", "Ni", "Ta", "Ga", "Ni", "Ni", "Ni", "Ga", "Ni", "Ni", "Ni", "Ga", "Ta", "Ta", "Ga", "Ni", "Ni", "Ni", "Ta", "Ta", "Ni", "Ni", "Ga", "Ga", "Ni", "Ni", "Ta", "Ta", "Ni", "Ni", "Ga", "Ga", "Ni", "Ni", "Ta", "Ta", "Ni", "Ni", "Ga", "Ga"], "cartesian_positions_angstrom": [[0.173, 10.112, -16.231], [0.164, 4.524, -16.208], [2.251, 5.897, -16.383], [0.15, 7.267, -16.139], [-1.856, 3.093, -16.407], [-1.806, 8.84, -16.392], [0.213, 1.822, -15.954], [-1.907, 5.804, -16.228], [2.208, 7.184, -14.173], [0.139, 8.649, -14.092], [-3.814, 5.665, -14.168], [-1.833, 7.136, -14.026], [1.977, 4.353, -14.094], [0.208, 6.062, -13.739], [-1.61, 4.259, -13.983], [0.177, 2.433, -13.323], [0.183, 10.181, -12.159], [0.606, 7.655, -11.962], [-1.642, 8.598, -12.056], [0.21, 4.374, -12.031], [-1.896, 7.197, -10.174], [1.974, 7.086, -10.035], [0.084, 11.478, -10.048], [-0.012, 5.6, -9.83], [-1.961, 8.468, -8.067], [1.947, 8.504, -8.025], [-0.008, 9.972, -8.081], [-0.004, 4.134, -7.945], [4.015, 5.667, -6.022], [-2.007, 7.089, -6.022], [0.0, 5.667, -6.022], [2.007, 7.089, -6.022], [2.007, 2.833, -4.015], [2.007, 8.5, -4.015], [0.0, 9.911, -4.015], [0.0, 4.245, -4.015], [4.015, 5.667, -2.007], [-2.007, 7.089, -2.007], [0.0, 5.667, -2.007], [2.007, 7.089, -2.007], [-2.007, 8.5, 0.0], [2.007, 8.5, 0.0], [0.0, 9.911, 0.0], [0.0, 4.245, 0.0], [4.015, 5.667, 2.007], [-2.007, 7.089, 2.007], [0.0, 5.667, 2.007], [2.007, 7.089, 2.007], [-2.007, 8.5, 4.015], [2.007, 8.5, 4.015], [0.0, 9.911, 4.015], [0.0, 4.245, 4.015], [4.015, 5.667, 6.022], [-2.007, 7.089, 6.022], [0.0, 5.667, 6.022], [2.007, 7.089, 6.022], [-0.005, 9.799, 7.951], [-0.01, 4.306, 8.069], [-2.072, 8.501, 8.038], [2.055, 8.47, 8.055], [0.006, 11.265, 9.835], [0.05, 5.828, 10.021], [-2.063, 7.104, 10.067], [2.116, 7.166, 10.136], [-1.599, 2.968, 11.937], [0.553, 1.901, 12.054], [0.286, 10.02, 12.075], [0.239, 4.527, 12.129], [2.315, 4.314, 13.759], [-3.738, 6.009, 13.919], [-1.786, 4.456, 13.924], [2.257, 7.226, 13.919], [0.299, 8.504, 14.133], [0.244, 2.943, 14.289], [0.287, 5.813, 14.198], [-1.691, 7.256, 14.058], [2.3, 5.69, 15.806], [-1.714, 3.096, 16.035], [-1.738, 8.718, 16.087], [0.281, 10.086, 16.109], [0.221, 1.536, 16.372], [0.338, 7.237, 16.322], [0.281, 4.434, 16.318], [-1.723, 5.815, 16.024], [0.288, 3.248, 18.622], [0.246, 8.71, 18.538], [2.376, 4.675, 18.226], [-1.827, 4.621, 18.276], [0.267, 6.001, 18.656], [-3.735, 6.213, 18.732], [2.283, 7.471, 18.386], [-1.74, 7.443, 18.331], [2.28, 6.029, 20.43], [-1.717, 5.967, 20.409], [0.316, 1.814, 20.828], [0.247, 7.468, 20.751], [-1.71, 3.254, 20.454], [-1.734, 8.975, 20.386], [0.281, 4.638, 20.758], [0.286, 10.28, 20.605], [0.277, 3.358, 22.997], [0.285, 8.771, 23.034], [2.412, 4.73, 22.702], [-1.85, 4.742, 22.74], [0.287, 6.069, 23.011], [-3.729, 6.366, 23.22], [2.29, 7.542, 22.759], [-1.724, 7.538, 22.839]]}, "structure_relaxed_in_r2scan": {"lattice_angstrom": [[4.015, 5.667, 0.0], [-4.015, 5.667, 0.0], [0.142, 0.31, 41.312]], "species": ["Ga", "Ga", "Ni", "Ta", "Ni", "Ni", "Ta", "Ni", "Ga", "Ni", "Ni", "Ga", "Ta", "Ni", "Ta", "Ni", "As", "Al", "Ni", "As", "As", "As", "Ga", "Ga", "Al", "Al", "As", "As", "Ga", "As", "Ga", "As", "Al", "Al", "As", "As", "Ga", "As", "Ga", "As", "Al", "Al", "As", "As", "Ga", "As", "Ga", "As", "Al", "Al", "As", "As", "Ga", "As", "Ga", "As", "As", "As", "Al", "Al", "Ga", "Ga", "As", "As", "Ni", "Al", "As", "As", "Ta", "Ni", "Ta", "Ga", "Ni", "Ni", "Ni", "Ga", "Ni", "Ni", "Ni", "Ga", "Ta", "Ta", "Ga", "Ni", "Ni", "Ni", "Ta", "Ta", "Ni", "Ni", "Ga", "Ga", "Ni", "Ni", "Ta", "Ta", "Ni", "Ni", "Ga", "Ga", "Ni", "Ni", "Ta", "Ta", "Ni", "Ni", "Ga", "Ga"], "cartesian_positions_angstrom": [[0.106, 10.033, -16.241], [0.103, 4.449, -16.368], [2.187, 5.857, -16.449], [0.031, 7.155, -16.087], [-1.948, 2.94, -16.466], [-1.839, 8.772, -16.436], [0.188, 1.764, -16.005], [-1.996, 5.702, -16.261], [2.16, 7.087, -14.308], [0.099, 8.63, -14.043], [-3.822, 5.593, -14.19], [-1.923, 7.113, -13.982], [1.776, 4.335, -14.197], [0.181, 6.224, -13.38], [-1.48, 4.262, -14.17], [-0.011, 2.391, -13.219], [0.06, 10.151, -12.16], [1.589, 8.141, -12.084], [-1.782, 8.648, -12.114], [0.267, 4.349, -11.98], [-1.92, 7.233, -10.186], [2.004, 7.064, -9.958], [0.119, 11.479, -10.011], [-0.047, 5.697, -9.873], [-1.97, 8.471, -8.071], [1.995, 8.53, -7.998], [0.006, 9.952, -8.061], [0.019, 4.198, -7.969], [4.015, 5.667, -6.022], [-2.007, 7.089, -6.022], [0.0, 5.667, -6.022], [2.007, 7.089, -6.022], [2.007, 2.833, -4.015], [2.007, 8.5, -4.015], [0.0, 9.911, -4.015], [0.0, 4.245, -4.015], [4.015, 5.667, -2.007], [-2.007, 7.089, -2.007], [0.0, 5.667, -2.007], [2.007, 7.089, -2.007], [-2.007, 8.5, 0.0], [2.007, 8.5, 0.0], [0.0, 9.911, 0.0], [0.0, 4.245, 0.0], [4.015, 5.667, 2.007], [-2.007, 7.089, 2.007], [0.0, 5.667, 2.007], [2.007, 7.089, 2.007], [-2.007, 8.5, 4.015], [2.007, 8.5, 4.015], [0.0, 9.911, 4.015], [0.0, 4.245, 4.015], [4.015, 5.667, 6.022], [-2.007, 7.089, 6.022], [0.0, 5.667, 6.022], [2.007, 7.089, 6.022], [-0.002, 9.797, 7.94], [-0.01, 4.311, 8.06], [-2.073, 8.501, 8.036], [2.059, 8.472, 8.055], [0.011, 11.25, 9.838], [0.05, 5.834, 10.016], [-2.072, 7.101, 10.052], [2.128, 7.146, 10.121], [-1.575, 2.973, 11.896], [0.601, 1.941, 12.07], [0.297, 10.008, 12.047], [0.235, 4.538, 12.128], [2.337, 4.251, 13.706], [-3.745, 5.976, 13.888], [-1.797, 4.412, 13.932], [2.266, 7.191, 13.924], [0.312, 8.434, 14.196], [0.226, 2.919, 14.301], [0.292, 5.763, 14.199], [-1.687, 7.205, 14.027], [2.307, 5.559, 15.731], [-1.722, 3.15, 16.074], [-1.73, 8.575, 16.07], [0.265, 10.027, 16.096], [0.148, 1.465, 16.361], [0.398, 7.161, 16.34], [0.294, 4.381, 16.338], [-1.74, 5.849, 16.0], [0.295, 3.334, 18.646], [0.236, 8.715, 18.475], [2.384, 4.753, 18.196], [-1.837, 4.664, 18.279], [0.26, 6.009, 18.679], [-3.739, 6.271, 18.751], [2.296, 7.529, 18.43], [-1.762, 7.493, 18.346], [2.261, 6.13, 20.47], [-1.737, 5.928, 20.41], [0.376, 1.843, 20.82], [0.163, 7.526, 20.732], [-1.721, 3.208, 20.464], [-1.749, 9.119, 20.359], [0.262, 4.676, 20.783], [0.277, 10.309, 20.597], [0.263, 3.378, 22.976], [0.285, 8.753, 23.082], [2.427, 4.728, 22.719], [-1.876, 4.761, 22.763], [0.311, 6.092, 22.957], [-3.738, 6.399, 23.201], [2.287, 7.559, 22.707], [-1.727, 7.551, 22.887]]}}, {"contact_face": "(110)", "contact_strains_percent": [-4.1, -4.3], "area_angstrom2": 68.3, "formula": "Al19As39Ga40Ni45Ta21", "electron_barrier_eV": 0.84, "hole_barrier_eV": 0.9, "interface_energy_J_per_m2": 0.84, "rough_electron_barriers_at_the_semiconductors_upper_and_lower_faces_from_the_field_in_its_middle_eV": [0.92, 0.76], "k_mesh": [4, 4, 1], "largest_force_eV_per_angstrom": 0.119, "relaxation_settled": true, "thickest_mixed_layer_angstrom": 0.1, "contact_atoms": 87, "contact_atoms_over_3.6_angstrom_from_the_semiconductors": 61, "structure_from_the_learned_potential": {"lattice_angstrom": [[4.015, 5.667, 0.0], [-8.029, 5.667, 0.0], [-4.02, -0.134, 41.712]], "species": ["Ga", "Ga", "Ga", "Ni", "Ni", "Ni", "Ta", "Ni", "Ta", "Ta", "Ni", "Ni", "Ni", "Ga", "Ni", "Ni", "Ni", "Ta", "Ta", "Ga", "Ga", "Ta", "Ni", "Ni", "Al", "Al", "Ni", "Ga", "As", "As", "As", "As", "As", "As", "Ga", "Ga", "Ga", "Al", "Al", "Al", "As", "As", "As", "Ga", "As", "Ga", "As", "Ga", "As", "Al", "Al", "Al", "As", "As", "As", "Ga", "As", "Ga", "As", "Ga", "As", "Al", "Al", "Al", "As", "As", "As", "Ga", "As", "Ga", "As", "Ga", "As", "Al", "Al", "Al", "As", "As", "As", "Ga", "As", "Ga", "As", "Ga", "As", "As", "As", "As", "Al", "Al", "Al", "Ga", "Ga", "Ga", "As", "As", "As", "As", "As", "As", "Ni", "Ni", "Al", "Al", "Ni", "Ni", "Ta", "Ga", "Ga", "Ta", "Ta", "Ni", "Ni", "Ga", "Ni", "Ni", "Ni", "Ni", "Ta", "Ta", "Ni", "Ta", "Ni", "Ni", "Ni", "Ga", "Ga", "Ga", "Ni", "Ni", "Ni", "Ta", "Ta", "Ta", "Ga", "Ga", "Ga", "Ni", "Ni", "Ni", "Ni", "Ni", "Ni", "Ta", "Ta", "Ta", "Ga", "Ga", "Ga", "Ni", "Ni", "Ni", "Ni", "Ni", "Ni", "Ta", "Ta", "Ta", "Ga", "Ga", "Ga", "Ni", "Ni", "Ni"], "cartesian_positions_angstrom": [[-1.393, 8.596, -16.656], [-0.054, 4.728, -16.813], [-6.769, 6.539, -16.61], [-0.7, 2.265, -16.642], [0.582, 7.181, -16.614], [1.855, 3.146, -16.624], [-4.051, 7.575, -16.565], [-1.945, 6.302, -16.537], [-2.592, 3.926, -16.379], [2.478, 5.52, -16.338], [-4.81, 5.174, -16.25], [-3.32, 9.978, -16.165], [-5.553, 7.102, -14.593], [-2.026, 1.912, -14.585], [-2.537, 8.019, -14.576], [-0.145, 8.828, -14.588], [0.039, 0.666, -14.478], [0.461, 3.314, -14.481], [-0.546, 6.158, -14.4], [-3.389, 5.815, -14.327], [-4.742, 9.282, -14.311], [-6.052, 4.731, -13.941], [1.863, 5.384, -13.447], [-2.078, 4.051, -13.416], [-6.47, 7.303, -12.459], [-1.699, 7.924, -12.4], [-0.82, 1.993, -12.398], [0.816, 7.571, -12.359], [-4.069, 10.82, -12.24], [-0.101, 4.364, -12.167], [-4.136, 4.36, -12.083], [2.043, 7.156, -10.102], [-2.027, 7.06, -10.087], [-5.954, 7.125, -10.04], [0.015, 5.665, -9.982], [-4.013, 5.645, -9.96], [-3.981, 11.422, -9.853], [-2.0, 8.466, -8.052], [-2.026, 2.847, -8.032], [-6.014, 8.513, -8.024], [0.002, 4.221, -8.022], [-4.03, 4.217, -7.998], [-3.999, 9.877, -7.994], [-4.015, 5.667, -6.022], [-2.007, 7.089, -6.022], [4.015, 5.667, -6.022], [-6.022, 7.089, -6.022], [0.0, 5.667, -6.022], [-2.007, 1.422, -6.022], [-2.007, 8.5, -4.015], [2.007, 2.833, -4.015], [-2.007, 2.833, -4.015], [-4.015, 4.245, -4.015], [-4.015, 9.911, -4.015], [0.0, 4.245, -4.015], [-4.015, 5.667, -2.007], [-2.007, 7.089, -2.007], [4.015, 5.667, -2.007], [-6.022, 7.089, -2.007], [0.0, 5.667, -2.007], [-2.007, 1.422, -2.007], [-2.007, 8.5, 0.0], [-6.022, 8.5, 0.0], [-2.007, 2.833, 0.0], [-4.015, 4.245, 0.0], [-4.015, 9.911, 0.0], [0.0, 4.245, 0.0], [-4.015, 5.667, 2.007], [-2.007, 7.089, 2.007], [4.015, 5.667, 2.007], [-6.022, 7.089, 2.007], [0.0, 5.667, 2.007], [-2.007, 1.422, 2.007], [-2.007, 8.5, 4.015], [-6.022, 8.5, 4.015], [-2.007, 2.833, 4.015], [-4.015, 4.245, 4.015], [-4.015, 9.911, 4.015], [0.0, 4.245, 4.015], [-4.015, 5.667, 6.022], [-2.007, 7.089, 6.022], [4.015, 5.667, 6.022], [-6.022, 7.089, 6.022], [0.0, 5.667, 6.022], [-2.007, 1.422, 6.022], [-4.029, 9.846, 7.973], [-0.009, 4.233, 8.006], [-4.005, 4.259, 8.044], [-2.01, 2.857, 8.014], [-6.046, 8.471, 8.04], [-1.998, 8.507, 8.052], [-0.053, 5.829, 9.832], [-4.026, 11.228, 9.942], [-3.975, 5.746, 9.997], [2.077, 7.069, 9.993], [-6.089, 7.019, 10.033], [-2.013, 7.275, 10.201], [-4.052, 9.798, 12.001], [-4.073, 4.374, 12.094], [-0.01, 4.975, 12.148], [-3.261, 7.444, 12.287], [-0.743, 7.676, 12.303], [-5.641, 7.771, 12.327], [1.582, 7.22, 12.378], [-2.132, 5.249, 13.329], [-2.032, 9.653, 13.35], [1.988, 4.596, 13.828], [-7.406, 5.728, 14.186], [-0.718, 3.474, 14.198], [-4.544, 6.028, 14.322], [-3.541, 3.198, 14.388], [0.052, 6.221, 14.292], [-4.138, 8.663, 14.358], [-2.04, 7.435, 14.356], [-6.554, 7.901, 14.482], [2.504, 6.962, 14.494], [0.702, 4.182, 16.059], [3.243, 5.025, 16.103], [-2.558, 9.465, 16.174], [-1.533, 5.397, 16.162], [-5.948, 6.168, 16.464], [-0.021, 1.773, 16.487], [-2.14, 3.02, 16.547], [-3.38, 7.068, 16.488], [-0.717, 7.784, 16.49], [1.266, 6.421, 16.468], [-5.376, 8.449, 16.493], [-4.056, 4.601, 16.693], [-3.875, 8.97, 18.296], [-1.318, 1.34, 18.641], [-2.681, 5.064, 18.687], [1.961, 4.611, 18.51], [-3.449, 2.619, 18.663], [-4.699, 6.588, 18.643], [-0.732, 3.644, 18.588], [-2.065, 7.437, 18.638], [-7.401, 5.578, 18.582], [-5.452, 4.155, 18.704], [1.211, 2.233, 18.721], [-0.235, 5.914, 18.301], [0.746, 4.12, 20.704], [-0.774, 7.972, 20.817], [-6.007, 6.024, 20.761], [-1.297, 5.525, 20.779], [-2.843, 9.352, 20.764], [-0.074, 1.75, 20.829], [-4.071, 4.603, 20.774], [-5.381, 8.353, 20.833], [1.245, 6.506, 20.809], [3.133, 5.054, 20.76], [-2.13, 3.188, 20.772], [-3.382, 6.902, 20.829], [-2.703, 5.078, 22.845], [-3.912, 8.931, 23.209], [-1.306, 1.323, 23.013], [-4.742, 6.544, 22.954], [1.923, 4.606, 23.013], [-3.425, 2.624, 22.926], [-7.409, 5.544, 23.006], [-0.749, 3.647, 22.982], [-2.081, 7.427, 22.969], [-0.249, 5.922, 23.25], [-5.457, 4.109, 22.832], [1.185, 2.208, 22.97]]}, "structure_relaxed_in_r2scan": {"lattice_angstrom": [[4.015, 5.667, 0.0], [-8.029, 5.667, 0.0], [-4.06, -0.142, 41.708]], "species": ["Ga", "Ga", "Ga", "Ni", "Ni", "Ni", "Ta", "Ni", "Ta", "Ta", "Ni", "Ni", "Ni", "Ga", "Ni", "Ni", "Ni", "Ta", "Ta", "Ga", "Ga", "Ta", "Ni", "Ni", "Al", "Al", "Ni", "Ga", "As", "As", "As", "As", "As", "As", "Ga", "Ga", "Ga", "Al", "Al", "Al", "As", "As", "As", "Ga", "As", "Ga", "As", "Ga", "As", "Al", "Al", "Al", "As", "As", "As", "Ga", "As", "Ga", "As", "Ga", "As", "Al", "Al", "Al", "As", "As", "As", "Ga", "As", "Ga", "As", "Ga", "As", "Al", "Al", "Al", "As", "As", "As", "Ga", "As", "Ga", "As", "Ga", "As", "As", "As", "As", "Al", "Al", "Al", "Ga", "Ga", "Ga", "As", "As", "As", "As", "As", "As", "Ni", "Ni", "Al", "Al", "Ni", "Ni", "Ta", "Ga", "Ga", "Ta", "Ta", "Ni", "Ni", "Ga", "Ni", "Ni", "Ni", "Ni", "Ta", "Ta", "Ni", "Ta", "Ni", "Ni", "Ni", "Ga", "Ga", "Ga", "Ni", "Ni", "Ni", "Ta", "Ta", "Ta", "Ga", "Ga", "Ga", "Ni", "Ni", "Ni", "Ni", "Ni", "Ni", "Ta", "Ta", "Ta", "Ga", "Ga", "Ga", "Ni", "Ni", "Ni", "Ni", "Ni", "Ni", "Ta", "Ta", "Ta", "Ga", "Ga", "Ga", "Ni", "Ni", "Ni"], "cartesian_positions_angstrom": [[-1.372, 8.618, -16.635], [-0.067, 4.759, -16.77], [-6.775, 6.58, -16.579], [-0.714, 2.311, -16.648], [0.608, 7.193, -16.645], [1.856, 3.188, -16.676], [-4.049, 7.623, -16.562], [-1.951, 6.318, -16.567], [-2.608, 3.927, -16.39], [2.501, 5.551, -16.293], [-4.808, 5.221, -16.3], [-3.294, 10.004, -16.158], [-5.524, 7.154, -14.571], [-1.999, 1.947, -14.575], [-2.547, 8.034, -14.553], [-0.138, 8.823, -14.571], [0.068, 0.689, -14.447], [0.484, 3.348, -14.482], [-0.519, 6.15, -14.392], [-3.381, 5.823, -14.366], [-4.712, 9.335, -14.297], [-6.03, 4.754, -13.947], [1.849, 5.403, -13.465], [-2.067, 4.107, -13.428], [-6.474, 7.292, -12.438], [-1.684, 7.964, -12.371], [-0.794, 2.064, -12.368], [0.831, 7.609, -12.352], [-4.062, 10.871, -12.253], [-0.108, 4.374, -12.16], [-4.132, 4.37, -12.085], [2.019, 7.156, -10.081], [-2.038, 7.066, -10.084], [-5.963, 7.12, -10.03], [-0.0, 5.662, -9.98], [-4.023, 5.642, -9.958], [-4.003, 11.439, -9.852], [-2.007, 8.467, -8.057], [-2.033, 2.842, -8.034], [-6.022, 8.518, -8.024], [-0.01, 4.226, -8.009], [-4.032, 4.22, -7.989], [-4.004, 9.88, -7.99], [-4.015, 5.667, -6.022], [-2.007, 7.089, -6.022], [4.015, 5.667, -6.022], [-6.022, 7.089, -6.022], [0.0, 5.667, -6.022], [-2.007, 1.422, -6.022], [-2.007, 8.5, -4.015], [2.007, 2.833, -4.015], [-2.007, 2.833, -4.015], [-4.015, 4.245, -4.015], [-4.015, 9.911, -4.015], [0.0, 4.245, -4.015], [-4.015, 5.667, -2.007], [-2.007, 7.089, -2.007], [4.015, 5.667, -2.007], [-6.022, 7.089, -2.007], [0.0, 5.667, -2.007], [-2.007, 1.422, -2.007], [-2.007, 8.5, 0.0], [-6.022, 8.5, 0.0], [-2.007, 2.833, 0.0], [-4.015, 4.245, 0.0], [-4.015, 9.911, 0.0], [0.0, 4.245, 0.0], [-4.015, 5.667, 2.007], [-2.007, 7.089, 2.007], [4.015, 5.667, 2.007], [-6.022, 7.089, 2.007], [0.0, 5.667, 2.007], [-2.007, 1.422, 2.007], [-2.007, 8.5, 4.015], [-6.022, 8.5, 4.015], [-2.007, 2.833, 4.015], [-4.015, 4.245, 4.015], [-4.015, 9.911, 4.015], [0.0, 4.245, 4.015], [-4.015, 5.667, 6.022], [-2.007, 7.089, 6.022], [4.015, 5.667, 6.022], [-6.022, 7.089, 6.022], [0.0, 5.667, 6.022], [-2.007, 1.422, 6.022], [-4.021, 9.851, 7.965], [0.004, 4.219, 7.988], [-4.004, 4.248, 8.023], [-2.005, 2.85, 8.025], [-6.034, 8.471, 8.046], [-2.0, 8.494, 8.065], [-0.039, 5.796, 9.836], [-4.016, 11.219, 9.958], [-3.967, 5.735, 9.982], [2.081, 7.058, 9.997], [-6.073, 7.022, 10.032], [-1.986, 7.236, 10.177], [-4.044, 9.811, 12.034], [-4.06, 4.418, 12.094], [-0.016, 4.97, 12.173], [-3.237, 7.415, 12.291], [-0.755, 7.794, 12.303], [-5.614, 7.802, 12.311], [1.528, 7.199, 12.375], [-2.164, 5.236, 13.36], [-2.018, 9.72, 13.413], [1.995, 4.611, 13.838], [-7.437, 5.78, 14.141], [-0.726, 3.529, 14.257], [-4.55, 6.014, 14.336], [-3.57, 3.223, 14.408], [0.051, 6.217, 14.293], [-4.123, 8.616, 14.322], [-2.025, 7.425, 14.38], [-6.566, 7.917, 14.476], [2.499, 6.998, 14.489], [0.762, 4.188, 16.091], [3.266, 5.083, 16.102], [-2.523, 9.532, 16.092], [-1.459, 5.448, 16.248], [-5.955, 6.218, 16.576], [-0.033, 1.818, 16.496], [-2.165, 3.058, 16.555], [-3.296, 7.106, 16.545], [-0.726, 7.847, 16.553], [1.251, 6.447, 16.489], [-5.316, 8.47, 16.441], [-4.022, 4.699, 16.674], [-3.814, 9.059, 18.194], [-1.394, 1.382, 18.653], [-2.71, 5.176, 18.72], [2.042, 4.615, 18.522], [-3.436, 2.757, 18.674], [-4.698, 6.714, 18.688], [-0.746, 3.733, 18.534], [-2.035, 7.509, 18.663], [-7.42, 5.648, 18.625], [-5.429, 4.273, 18.631], [1.191, 2.289, 18.723], [-0.127, 6.01, 18.481], [0.659, 4.19, 20.549], [-0.779, 8.03, 20.8], [-6.072, 6.053, 20.792], [-1.341, 5.624, 20.859], [-2.869, 9.373, 20.718], [-0.092, 1.814, 20.834], [-4.093, 4.661, 20.78], [-5.439, 8.426, 20.885], [1.223, 6.566, 20.787], [3.125, 5.141, 20.874], [-2.086, 3.276, 20.785], [-3.425, 6.967, 20.863], [-2.759, 5.1, 22.93], [-3.994, 8.937, 23.17], [-1.386, 1.312, 22.991], [-4.785, 6.555, 22.954], [1.833, 4.618, 23.015], [-3.468, 2.67, 22.919], [-7.47, 5.549, 23.042], [-0.778, 3.674, 22.995], [-2.116, 7.475, 22.982], [-0.272, 5.959, 23.274], [-5.484, 4.154, 22.811], [1.175, 2.222, 22.983]]}}], "notes_on_the_results": {"notes": ["the search could add or remove atoms at the chemical potentials given, as if from a reservoir, and the interface energy includes what that gained; had the two crystals been their only source, with pure elements left over or the alloy's proportions shifted, the same cells would give 1.20 J/m², or less if those elements reacted in turn"]}, "run_times": ["structure search with the learned potential PET-MAD, 3 runs (108 to 164 atoms): 326 to 465 s each on 16 vCPUs (Intel Xeon).", "r²SCAN relaxation in our DFT code, 3 runs (108 to 164 atoms): 181 to 553 s each on 16 vCPUs (AMD EPYC).", "r²SCAN single point in our DFT code (152 atoms): 946 s on 16 vCPUs (AMD EPYC).", "r²SCAN single point in our DFT code (108 atoms): 161 s on 16 vCPUs (AMD EPYC).", "r²SCAN single point in our DFT code (164 atoms): 216 s on 60 vCPUs (AMD EPYC)."]}